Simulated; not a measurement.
{"material": "amorphous W₇₀B₃₀", "nominal_atomic_percent": {"B": 30, "W": 70}, "how_its_cells_were_made": "The learned potential PET-MAD-S 1.6 cooled 6 melts of about 100 atoms (starting temperature 4500 K) at 120 K/ps, with its pressure corrected to DFT's, to 45% of their starting temperature, and then to 300 K in a few ps. VASP, in r²SCAN at one k-point, without spin, then relaxed each glass's atoms and volume at 0 K. So fast a quench leaves more disorder than a real glass has, and the composition may really crystallise or unmix.", "cell": "Number 3 of 6. One cell's values scatter about the glass's.", "atoms_in_the_cell": {"B": 30, "W": 70}, "structure": {"method": "A learned potential's quench, relaxed in r²SCAN by VASP.", "cubic_cell_side_angstrom": 10.978, "positions_angstrom": {"B": [[5.02, 2.26, 8.19], [3.89, 0.03, 1.11], [9.73, 8.77, 6.58], [5.89, 6.36, 8.47], [9.33, 6.53, 10.01], [1.48, 10.44, 4.21], [3.47, 5.15, 6.96], [9.25, 3.51, 6.85], [3.04, 9.22, 8.35], [6.55, 6.31, 4.2], [5.88, 8.28, 0.77], [3.18, 3.11, 1.33], [2.96, 5.62, 10.15], [7.2, 9.4, 9.06], [1.85, 0.59, 7.11], [6.58, 3.42, 2.08], [6.1, 2.87, 9.55], [1.32, 2.91, 3.98], [10.07, 0.39, 8.29], [4.73, 1.63, 4.44], [4.68, 10.4, 5.73], [0.34, 3.71, 8.95], [9.33, 8.15, 1.81], [10.87, 10.65, 0.22], [10.5, 5.13, 2.62], [7.41, 6.17, 7.56], [7.57, 4.3, 0.9], [0.07, 4.22, 7.15], [9.25, 8.7, 3.48], [10.7, 6.86, 8.87]], "W": [[8.43, 2.15, 5.42], [5.0, 8.25, 4.75], [9.02, 6.06, 1.11], [10.74, 1.32, 3.92], [4.45, 4.39, 8.82], [8.3, 10.5, 7.31], [2.44, 1.35, 5.17], [5.08, 3.96, 0.46], [6.88, 3.77, 7.41], [2.24, 7.79, 10.27], [8.86, 10.39, 4.73], [4.18, 5.87, 3.89], [7.13, 8.17, 2.78], [0.88, 8.31, 7.74], [2.65, 9.54, 6.1], [6.14, 3.8, 4.27], [7.79, 8.08, 10.93], [6.27, 10.47, 4.08], [3.82, 7.18, 8.13], [9.64, 3.7, 10.76], [0.07, 8.3, 4.76], [4.4, 9.57, 10.07], [3.74, 10.57, 3.44], [0.06, 9.92, 2.5], [4.38, 3.15, 6.16], [2.11, 3.56, 10.48], [10.41, 3.96, 4.73], [6.27, 0.45, 9.2], [7.17, 5.21, 9.87], [2.97, 5.7, 1.5], [9.4, 5.01, 8.37], [2.44, 2.52, 8.05], [3.4, 3.45, 3.47], [10.53, 8.45, 10.68], [8.67, 7.89, 8.33], [3.96, 0.3, 7.73], [0.52, 7.19, 1.87], [8.79, 3.67, 2.69], [10.95, 2.03, 7.05], [4.94, 6.71, 10.51], [8.45, 2.1, 8.66], [2.03, 9.9, 0.81], [7.75, 7.91, 5.61], [6.21, 1.11, 6.37], [6.08, 10.5, 1.13], [10.59, 6.36, 6.36], [2.05, 1.25, 2.23], [7.51, 1.48, 3.08], [4.97, 1.74, 2.17], [8.08, 5.08, 5.57], [6.2, 5.94, 1.85], [0.1, 1.66, 9.92], [7.38, 2.09, 0.34], [5.83, 9.07, 7.31], [0.5, 5.66, 10.66], [0.77, 3.51, 1.9], [1.6, 5.52, 8.26], [5.49, 5.99, 6.3], [4.12, 1.63, 10.41], [0.08, 10.6, 6.19], [9.99, 1.47, 1.37], [1.86, 4.08, 5.86], [2.32, 8.3, 3.49], [9.27, 6.48, 3.76], [8.84, 10.61, 10.05], [1.3, 5.66, 3.83], [2.5, 6.85, 5.85], [4.13, 8.24, 1.81], [8.57, 10.32, 1.8], [1.38, 10.59, 9.08]]}}, "density": {"method": "The volume that VASP's r²SCAN gave after the learned potential's quench.", "known_error": "Against 31 measured amorphous metals it was 3% high on average, and its root-mean-square error in a change was 9%.", "g_per_cm3": 16.6}, "resistivity": {"method": "Calculated by the Kubo–Greenwood formula, in r²SCAN without spin, by our plane-wave PAW DFT code, at 500 eV on a shifted 3×3×3 mesh. The formula's delta function is broadened to a half-width of 0.1 eV at 1/e of its height. The conductivity is averaged over the axes. The structure is VASP's relaxed one, with no thermal motion, so the temperature enters only by the Fermi function. Spin–orbit coupling, localisation beyond the cell, and a real sample's impurities, voids and surfaces are left out.", "known_error": "It narrowly missed our bar on 93 measured amorphous metals with under 40% of Mn, Fe and Co. It was about 10% low on average, and the root-mean-square error of the logarithm was 26% (32% among films), against 53% for one constant. By a split made afterwards, the 71 that are based on transition metals give 21% against 28%, with 83% of clearly different pairs in the right order, where our bar is 85%. All ten that measure over 300 µΩ cm came out at 0.4 to 0.7 of that. Only one of the 93 held nitrogen, and none was a boride or phosphide of an early transition metal.", "cautions": ["Some of these results are doubtful; see the notes after them."], "at_300_k_microohm_cm": 170.0, "at_other_broadenings_microohm_cm": {"0.05 eV": 222.0, "0.2 eV": 152.0, "0.4 eV": 145.0}, "notes_on_the_results": {"cautions": ["In this cell, the program found no broadening at which the conductivity is level at 300 K.", "Halving or doubling the broadening changes it by over a fifth, so it isn't converged.", "Among the checked alloys that were calculated at 100 to 200 µΩ cm, one constant did as well as this method (22%), so a small difference from another such alloy may not be real."]}}, "density_of_states": {"method": "Our sums over the same levels, in r²SCAN without spin, by our plane-wave PAW DFT code, each broadened by exp(−x²/s²) with s = 0.15 eV, and counting both spins.", "known_error": "It wasn't checked against measurements. A measured Sommerfeld coefficient is larger than the bare one, by the electrons' coupling to vibrations and spins.", "at_the_fermi_level_per_ev_and_atom": 0.42}, "run_times": ["r²SCAN ground state and Kubo–Greenwood sums in our DFT code (100 atoms): 144 s on 16 vCPUs (AMD EPYC)."]}